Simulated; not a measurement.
{"material": "amorphous Al₀.₇Si₀.₃O₀.₃₇N₀.₈₆ on 4H-SiC", "family": "amorphous insulators on GaN and silicon carbide", "design": {"channel": "4H-SiC", "host": "Al", "guest": "Si", "share": 0.3, "nitrogen": 0.7}, "what": "one cell of amorphous Al₀.₇Si₀.₃O₀.₃₇N₀.₈₆", "formula": "Al42N52O21Si18", "method": "Quenched from the melt with the learned potential PET-MAD, which also gave the vibrations, and relaxed with its cell in r²SCAN (our DFT code). The gap with vibrations is from one snapshot, so its difference from the gap at rest is noisy. A gap is at Γ. It passes over one filled level for every 20 anions, and up to as many empty ones that are spread over fewer than ten atoms. Our DFT code is version 0.2.0, and VASP is version 6.6.1, in our patched build r10. PET-MAD gives forces in two ways, as the gradient of its energy and by a quicker direct prediction, which needn't agree with it. This cell was quenched with the gradient, and the glasses in the method's own check against measurements with the direct forces. The optical permittivity is from r²SCAN in VASP.", "check_against_measurements": {"summary": "Barriers for holes were compared with 18 photoemission values from three groups, mostly of simple oxides on GaN. A change of insulator within one group's values was 0.63 eV off, against 1.03 eV for predicting no change, but among the metal oxides alone it was hardly better than predicting no change. Barriers for electrons failed the same check (1.6 eV off, no better than no change), and oxynitrides, the interface's own dipole and the other properties are unchecked.", "properties": {"barrier for holes": {"bar": "missed, with an error in a change of 0.63 eV, where 0.5 was allowed and predicting no change gives 1.03", "least_change_taken_as_resolved": "0.65 eV"}}, "failed": {"barrier for electrons": "an error in a change of 1.63 eV, against a bar of 0.50 and 1.60 for predicting no change"}}, "known_limit": "Against 12 measured cases on GaN and SiC, ten of this method's conduction edges were within about 0.8 eV, as often high as low. MgO's was about 3 eV too low, and that of an oxide of Al and Ti 1.5 eV too high. So a change in the barrier for electrons between insulators was no better than predicting none.", "caveats": ["By our own rule, a cell is partly crystallised if its cations' strongest Bragg peak is over half a perfect crystal's. Glassy ones have 0.15 to 0.4 of it, and some lie between.", "The hybrid's gaps of these glasses can miss those of real films by about 2 eV either way. Silica's is 9.9 eV against a measured 8.9 (Afanas'ev and Stesmans, 2000), and MgO's barriers on GaN are 2.3 eV for holes and 0.1 for electrons, against a measured 1.2 and 2.8 (Supardan and colleagues, 2019)."], "quench_ps": 13.8, "partly_crystallised": false, "density_g_cm3": 2.972, "optical_permittivity_zz": 3.801, "gap_ev": {"r2scan": 3.347, "hse06": 4.185, "dielectric_dependent_pbe0": 5.045, "dielectric_dependent_pbe0_with_vibrations": 4.744}, "cations": {"Al": {"anions_around": 4.048, "median_bond_angstrom": 1.865}, "Si": {"anions_around": 3.944, "median_bond_angstrom": 1.718}}, "largest_force_left_ev_angstrom": 0.02, "structure_from_learned_potential": {"lattice_angstrom": [[11.501, 0.0, 0.0], [0.0, 11.501, 0.0], [0.0, 0.0, 11.501]], "sites_fractional": [["Si", 0.8378, 0.0764, 0.064], ["N", 0.2588, 0.107, 0.5596], ["Al", 0.6652, 0.5385, 0.5016], ["Al", 0.9253, 0.7343, 0.3405], ["N", 0.4908, 0.1217, 0.3561], ["Si", 0.7858, 0.4283, 0.0436], ["Al", 0.2084, 0.3157, 0.8773], ["N", 0.6184, 0.6668, 0.4299], ["N", 0.2228, 0.5989, 0.1336], ["N", 0.0009, 0.8876, 0.3723], ["N", 0.0778, 0.4876, 0.5689], ["Si", 0.3305, 0.8477, 0.3878], ["Al", 0.21, 0.1121, 0.4102], ["O", 0.4491, 0.089, 0.9382], ["N", 0.2415, 0.3508, 0.0301], ["N", 0.7844, 0.5822, 0.0097], ["Al", 0.5697, 0.5208, 0.0634], ["Al", 0.9282, 0.5335, 0.9164], ["O", 0.4632, 0.0035, 0.6174], ["N", 0.6325, 0.9804, 0.8322], ["O", 0.575, 0.4213, 0.5298], ["Al", 0.4986, 0.8459, 0.6111], ["Al", 0.3366, 0.0023, 0.0009], ["N", 0.9978, 0.5911, 0.336], ["N", 0.8811, 0.9923, 0.5726], ["Al", 0.5212, 0.6816, 0.3085], ["Al", 0.9267, 0.4642, 0.6253], ["Si", 0.3035, 0.2024, 0.6541], ["O", 0.0319, 0.8042, 0.8974], ["Si", 0.3851, 0.345, 0.0435], ["Al", 0.4428, 0.8603, 0.1433], ["Al", 0.9268, 0.2634, 0.8091], ["Si", 0.2921, 0.6559, 0.2454], ["N", 0.4495, 0.7334, 0.7303], ["Al", 0.9728, 0.0507, 0.3189], ["N", 0.8479, 0.1483, 0.3903], ["N", 0.6826, 0.696, 0.7874], ["N", 0.4303, 0.8712, 0.9746], ["N", 0.2032, 0.4316, 0.7736], ["N", 0.2308, 0.7606, 0.3218], ["Al", 0.4453, 0.1959, 0.8295], ["O", 0.65, 0.8392, 0.6104], ["N", 0.7771, 0.825, 0.0026], ["O", 0.2034, 0.6304, 0.6921], ["N", 0.5333, 0.4876, 0.7441], ["N", 0.4372, 0.26, 0.6338], ["O", 0.1087, 0.8265, 0.1169], ["N", 0.1929, 0.4291, 0.3629], ["Al", 0.1487, 0.4671, 0.0889], ["Al", 0.7003, 0.8616, 0.7549], ["O", 0.9159, 0.559, 0.7666], ["N", 0.8137, 0.0016, 0.1911], ["Al", 0.5614, 0.9722, 0.9759], ["Al", 0.5766, 0.3753, 0.8564], ["Al", 0.3728, 0.1211, 0.2245], ["N", 0.2555, 0.8716, 0.7452], ["Al", 0.5656, 0.9669, 0.3053], ["Al", 0.762, 0.0483, 0.4784], ["Al", 0.7018, 0.7984, 0.4654], ["N", 0.9369, 0.9992, 0.984], ["N", 0.6449, 0.3804, 0.0177], ["Si", 0.8975, 0.8702, 0.9203], ["N", 0.0724, 0.5623, 0.9668], ["Si", 0.6918, 0.1135, 0.8521], ["N", 0.4629, 0.243, 0.1366], ["O", 0.1871, 0.0206, 0.9664], ["Al", 0.9473, 0.2448, 0.473], ["Al", 0.9436, 0.4553, 0.2601], ["O", 0.2459, 0.9667, 0.3725], ["N", 0.0603, 0.2388, 0.8973], ["N", 0.0486, 0.0213, 0.7471], ["Al", 0.6922, 0.6986, 0.9473], ["Al", 0.3584, 0.8013, 0.8564], ["N", 0.4383, 0.3288, 0.9099], ["Al", 0.1359, 0.2952, 0.2918], ["Al", 0.7985, 0.6324, 0.7007], ["N", 0.7979, 0.5422, 0.577], ["N", 0.6588, 0.2495, 0.2282], ["O", 0.8562, 0.7694, 0.4852], ["O", 0.6191, 0.6088, 0.1823], ["N", 0.0488, 0.3712, 0.1692], ["N", 0.2736, 0.1804, 0.7941], ["Si", 0.7502, 0.8705, 0.1503], ["Si", 0.4693, 0.4172, 0.6234], ["N", 0.6877, 0.126, 0.0057], ["Al", 0.3439, 0.4522, 0.4022], ["N", 0.6815, 0.9402, 0.4025], ["Al", 0.305, 0.9656, 0.6198], ["Al", 0.5107, 0.1309, 0.5319], ["N", 0.8842, 0.2023, 0.1216], ["Si", 0.7671, 0.6136, 0.1666], ["Si", 0.5237, 0.2566, 0.2883], ["Si", 0.615, 0.2404, 0.0861], ["O", 0.6653, 0.1478, 0.5583], ["Al", 0.075, 0.9691, 0.0619], ["N", 0.3405, 0.4732, 0.566], ["N", 0.5362, 0.6281, 0.9482], ["Al", 0.3675, 0.6193, 0.0316], ["Al", 0.7907, 0.1691, 0.2488], ["O", 0.0797, 0.0219, 0.2054], ["Al", 0.7416, 0.2284, 0.6674], ["Si", 0.2087, 0.4907, 0.6399], ["Al", 0.1314, 0.1032, 0.8468], ["O", 0.049, 0.8203, 0.6097], ["N", 0.8074, 0.4702, 0.1888], ["N", 0.0688, 0.1754, 0.3931], ["O", 0.96, 0.3851, 0.4015], ["Al", 0.2997, 0.7388, 0.654], ["Si", 0.0731, 0.4935, 0.4221], ["O", 0.2624, 0.2002, 0.2895], ["Al", 0.9889, 0.2864, 0.0418], ["N", 0.4612, 0.8415, 0.3188], ["O", 0.4093, 0.7056, 0.1572], ["N", 0.8558, 0.8797, 0.7773], ["O", 0.3892, 0.5877, 0.3309], ["N", 0.2711, 0.6827, 0.9213], ["Al", 0.1377, 0.7031, 0.0256], ["N", 0.3518, 0.8281, 0.5335], ["N", 0.8831, 0.378, 0.942], ["N", 0.8255, 0.13, 0.7801], ["Al", 0.1357, 0.8835, 0.2718], ["O", 0.4263, 0.4785, 0.0912], ["N", 0.6014, 0.9111, 0.1428], ["Al", 0.183, 0.5728, 0.844], ["Si", 0.5404, 0.6287, 0.7932], ["Si", 0.906, 0.0108, 0.7187], ["N", 0.6252, 0.2354, 0.7892], ["N", 0.8919, 0.3038, 0.6427], ["Al", 0.091, 0.8683, 0.752], ["Si", 0.9566, 0.8743, 0.5177], ["N", 0.348, 0.9892, 0.1556], ["N", 0.8068, 0.7435, 0.2261], ["O", 0.4551, 0.3611, 0.3474]]}, "structure_after_r2scan": {"lattice_angstrom": [[11.581, 0.157, 0.165], [0.157, 11.348, -0.089], [0.165, -0.089, 11.497]], "sites_fractional": [["Si", 0.8323, 0.0779, 0.0602], ["N", 0.2621, 0.1122, 0.5644], ["Al", 0.6674, 0.5406, 0.5092], ["Al", 0.9259, 0.7392, 0.3322], ["N", 0.49, 0.1185, 0.3549], ["Si", 0.7854, 0.4242, 0.0458], ["Al", 0.2064, 0.3129, 0.8784], ["N", 0.6168, 0.6699, 0.4375], ["N", 0.2228, 0.5958, 0.134], ["N", 0.003, 0.8903, 0.3684], ["N", 0.0776, 0.4906, 0.569], ["Si", 0.3299, 0.8469, 0.388], ["Al", 0.2135, 0.1168, 0.4176], ["O", 0.4456, 0.0916, 0.9438], ["N", 0.2422, 0.347, 0.0306], ["N", 0.7812, 0.5806, 0.0122], ["Al", 0.5667, 0.5217, 0.0679], ["Al", 0.9288, 0.5344, 0.919], ["O", 0.4651, 0.9999, 0.6137], ["N", 0.6304, 0.9835, 0.8321], ["O", 0.5797, 0.4208, 0.527], ["Al", 0.5019, 0.8391, 0.6051], ["Al", 0.333, 0.003, 0.0026], ["N", 0.9965, 0.5932, 0.3327], ["N", 0.8823, 0.9934, 0.5705], ["Al", 0.5232, 0.68, 0.3155], ["Al", 0.9269, 0.4653, 0.6269], ["Si", 0.3074, 0.2078, 0.6583], ["O", 0.031, 0.8, 0.8885], ["Si", 0.3846, 0.3435, 0.0453], ["Al", 0.4411, 0.8586, 0.1421], ["Al", 0.9283, 0.2611, 0.8098], ["Si", 0.2944, 0.6547, 0.242], ["N", 0.4506, 0.7311, 0.7276], ["Al", 0.9834, 0.0577, 0.3287], ["N", 0.8513, 0.1503, 0.3884], ["N", 0.6807, 0.6971, 0.7897], ["N", 0.4295, 0.8704, 0.9711], ["N", 0.2015, 0.4275, 0.7708], ["N", 0.2321, 0.7625, 0.3206], ["Al", 0.4483, 0.1951, 0.8314], ["O", 0.6528, 0.8383, 0.612], ["N", 0.7782, 0.8228, 0.9986], ["O", 0.2026, 0.6321, 0.6939], ["N", 0.5334, 0.4865, 0.7416], ["N", 0.4407, 0.2606, 0.6334], ["O", 0.1068, 0.8272, 0.1159], ["N", 0.1931, 0.4332, 0.3607], ["Al", 0.1468, 0.4647, 0.0931], ["Al", 0.6989, 0.8623, 0.7553], ["O", 0.9173, 0.562, 0.7696], ["N", 0.8036, 0.004, 0.1851], ["Al", 0.5573, 0.9731, 0.9755], ["Al", 0.5757, 0.3785, 0.857], ["Al", 0.3737, 0.1199, 0.2249], ["N", 0.2554, 0.871, 0.7437], ["Al", 0.5661, 0.9641, 0.3055], ["Al", 0.7648, 0.0488, 0.4758], ["Al", 0.7054, 0.7992, 0.4658], ["N", 0.9344, 0.9966, 0.9816], ["N", 0.6453, 0.3799, 0.0207], ["Si", 0.8979, 0.8669, 0.9152], ["N", 0.0717, 0.5603, 0.971], ["Si", 0.6916, 0.1146, 0.8527], ["N", 0.4638, 0.2422, 0.1394], ["O", 0.1851, 0.0173, 0.9656], ["Al", 0.945, 0.249, 0.4766], ["Al", 0.9408, 0.4555, 0.2629], ["O", 0.2449, 0.9686, 0.3775], ["N", 0.0616, 0.2358, 0.8961], ["N", 0.0477, 0.019, 0.745], ["Al", 0.689, 0.6975, 0.9486], ["Al", 0.3556, 0.8015, 0.855], ["N", 0.4405, 0.3314, 0.9115], ["Al", 0.1364, 0.2961, 0.2941], ["Al", 0.805, 0.6425, 0.7034], ["N", 0.7992, 0.5474, 0.5813], ["N", 0.6572, 0.2492, 0.2305], ["O", 0.8589, 0.7711, 0.4791], ["O", 0.6162, 0.6118, 0.1861], ["N", 0.0479, 0.3661, 0.1715], ["N", 0.279, 0.1768, 0.7973], ["Si", 0.7467, 0.872, 0.1448], ["Si", 0.4712, 0.4166, 0.6205], ["N", 0.6869, 0.1269, 0.0051], ["Al", 0.3416, 0.4552, 0.4021], ["N", 0.6789, 0.942, 0.4045], ["Al", 0.3079, 0.9664, 0.6208], ["Al", 0.5148, 0.1278, 0.5316], ["N", 0.877, 0.206, 0.1167], ["Si", 0.7646, 0.614, 0.1673], ["Si", 0.5223, 0.2541, 0.2901], ["Si", 0.6156, 0.2416, 0.0887], ["O", 0.6674, 0.1502, 0.5584], ["Al", 0.0701, 0.9706, 0.061], ["N", 0.3414, 0.4755, 0.5655], ["N", 0.5356, 0.623, 0.9477], ["Al", 0.366, 0.616, 0.0273], ["Al", 0.7903, 0.1664, 0.2489], ["O", 0.078, 0.0276, 0.2041], ["Al", 0.7425, 0.2287, 0.6687], ["Si", 0.2068, 0.491, 0.6387], ["Al", 0.1349, 0.0976, 0.843], ["O", 0.0502, 0.8168, 0.6035], ["N", 0.8073, 0.4699, 0.1908], ["N", 0.0715, 0.1788, 0.4007], ["O", 0.9602, 0.39, 0.4051], ["Al", 0.3046, 0.7345, 0.6528], ["Si", 0.0712, 0.4985, 0.4218], ["O", 0.2637, 0.2015, 0.2941], ["Al", 0.9884, 0.2845, 0.0418], ["N", 0.4614, 0.8397, 0.3158], ["O", 0.4028, 0.7059, 0.1499], ["N", 0.8548, 0.8757, 0.7728], ["O", 0.391, 0.5886, 0.3289], ["N", 0.2703, 0.6804, 0.9199], ["Al", 0.1396, 0.6988, 0.0301], ["N", 0.3545, 0.8245, 0.532], ["N", 0.8849, 0.3778, 0.941], ["N", 0.8258, 0.1301, 0.7804], ["Al", 0.1403, 0.8871, 0.2684], ["O", 0.425, 0.4772, 0.0944], ["N", 0.5975, 0.9107, 0.1385], ["Al", 0.1814, 0.572, 0.8445], ["Si", 0.542, 0.6285, 0.7927], ["Si", 0.9071, 0.0087, 0.7162], ["N", 0.6248, 0.2355, 0.7895], ["N", 0.8924, 0.3032, 0.6424], ["Al", 0.093, 0.863, 0.7463], ["Si", 0.959, 0.8728, 0.5137], ["N", 0.3404, 0.9877, 0.1568], ["N", 0.8048, 0.7457, 0.2236], ["O", 0.4536, 0.3601, 0.3527]]}, "run_times": ["r²SCAN and HSE06 on the channel's crystal in our DFT code (8 atoms): 8 s on 16 vCPUs (Intel Xeon).", "melt and quench of the insulator on the channel with PET-MAD, 10 runs (310 atoms): 825 to 1,618 s each on 16 vCPUs (AMD EPYC, Intel Xeon).", "r²SCAN relaxation of the stack in our DFT code, 10 runs (406 atoms): 157 to 269 s each on 16 vCPUs (AMD EPYC, Intel Xeon).", "melt, quench and vibrations of the glass with PET-MAD, on its energy's gradient, 6 runs (133 atoms): 2,555 to 2,663 s each on 4 vCPUs (Intel Xeon).", "r²SCAN relaxation of the glass in our DFT code, 6 runs (133 atoms): 135 to 362 s each on 16 vCPUs (AMD EPYC, Intel Xeon).", "levels of the glass in our DFT code, once with HSE06 and twice with dielectric-dependent PBE0, 6 runs (133 atoms): 129 to 363 s each on 16 vCPUs (AMD EPYC, Intel Xeon)."]}